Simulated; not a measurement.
{"formula": "NbPd6Sn", "space_group": "P4/mmm", "property": "orbital make-up of the electronic states", "method": {"name": "r²SCAN, with Löwdin's projections of the states", "program": "our DFT code", "known_error": "In our tests on 61 crystals, our DFT code and VASP agreed within 0.05 eV on a centre and 1 point on a share nine times in ten, but another choice of orbitals often changes a share by 10 to 60% of itself, and typically moves a centre by 0.1 eV, or by 0.3 for an early metal's d and 0.7 for a metal's p."}, "notes": ["Our DFT code projects the states on free atoms' orbitals, made orthogonal by Löwdin's method, and our own script averages over energy, so counts and shares are approximate.", "A shell's centre is the mean energy of the middle 80% of its filled states, over all its element's atoms, and its marks are the means around their 10% and 90% points. Its count includes its share of the bonds, so a formally empty shell has one too.", "Energies are from the Fermi level, and states are counted down to −12 eV, or −17 for Nb 4d, Sn 5s and Sn 5p. A shell may have gaps between its marks, so its centre is a mean and needn't be a level. Weight in a distant band can pull a mark far out, and the centre too.", "Densities of states are of both spins, and are converged to about 5%, except beside narrow peaks and in dips. Those at the Fermi level are averaged over about 0.1 eV, so beside a steep edge they take in its tail.", "The rest of the states lies in shells that aren't named, such as most elements' outer s, or in no orbital, as between the atoms. Most metals' empty p shells aren't projected on, so their neighbours' counts and shares take in part of that weight.", "These states are calculated without spin–orbit coupling, which would split Sn 5p."], "structure": {"cell": {"a": 3.965, "c": 7.97}, "sites": [["Nb", "1a", 0, 0, 0], ["Pd", "1c", 0.5, 0.5, 0], ["Pd", "1d", 0.5, 0.5, 0.5], ["Pd", "4i", 0, 0.5, 0.2392], ["Sn", "1b", 0, 0, 0.5]], "relaxed_in": "r²SCAN", "starting_structure": "a calculated one from the Alexandria database"}, "values": {"filled_shells": {"Nb 4d": {"electrons_per_atom": 3.9, "centre_eV": -3.63, "lower_mark_eV": -5.8, "upper_mark_eV": -0.8}, "Pd 4d": {"electrons_per_atom": 9.3, "centre_eV": -3.56, "lower_mark_eV": -5.5, "upper_mark_eV": -1.6}, "Sn 5s": {"electrons_per_atom": 1.4, "centre_eV": -8.08, "lower_mark_eV": -10.0, "upper_mark_eV": -2.0}, "Sn 5p": {"electrons_per_atom": 2.6, "centre_eV": -4.28, "lower_mark_eV": -6.3, "upper_mark_eV": -0.6}}, "states_at_the_fermi_level_per_eV_per_atom": 0.51, "mean_states_per_eV_per_atom_in_ranges_from_the_fermi_level": {"−1.5 to 0 eV": 0.52, "−0.3 to 0 eV": 0.32, "0 to 0.3 eV": 0.74, "0 to 1.5 eV": 0.77}, "shares_at_the_fermi_level_percent": {"Pd 4d": 39, "Nb 4d": 34, "Sn 5p": 19, "the rest": 7}, "states_at_the_fermi_level_per_eV_per_atom_of_its_element": {"Nb 4d": 1.4, "Pd 4d": 0.27, "Sn 5s": 0.019, "Sn 5p": 0.76}}, "ground_state": {"method": "r²SCAN", "program": "our DFT code", "energy_above_hull_meV_per_atom": 21, "magnetic_order": "none"}, "notes_on_the_results": {"notes": ["Within 1.5 eV of the Fermi level the density of states, per eV and atom and averaged over about 0.1 eV, is highest (1.20) at +0.85 eV. It stays above half of that from +0.03 to +1.18 eV. Within 1.5 eV of the Fermi level it is lowest (0.19) at −0.50 eV."]}, "run_times": {"this_property": ["Our DFT code, r²SCAN single point with density of states (8 atoms, 405 k-points, 2,601-point k-mesh for the density of states): 13 s on 16 vCPUs (AMD EPYC)."]}}